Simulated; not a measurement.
{"formula": "SrAg2MnBr8", "space_group": "P2/m", "property": "electric field gradients and quadrupole couplings", "method": {"name": "r²SCAN+U+rVV10 (U = 1.7 eV on Mn)", "program": "dft", "known_error": "In our tests on 74 crystals, none a known magnet or with a U, 83 quadrupole couplings lay typically 10% from the measured ones, but small ones can be far off, and in four salts with nearly degenerate d orbitals Fe's Mössbauer splittings were mostly 1.6 to 3 times too large."}, "notes": ["The gradients are for atoms at rest. Vzz is the tensor's principal value of largest size. A coupling is the size of eQVzz/h, for the isotope's tabulated quadrupole moment Q (Stone, IAEA, INDC(NDS)-0833, 2021). A site's number counts its element's sites in the structure's order.", "The gradients are those of the magnetic state, whose order, uneven filling of the orbitals or slight distortion can give a site a gradient or an asymmetry that the structure's symmetry forbids. Where it makes a site's atoms differ, the largest is given. An NQR line leaves out the hyperfine field of that order, which would split it.", "The remaining notes are on the crystal's structure and ground state.", "r²SCAN+U+rVV10 can choose the wrong magnetic order, or give one to a crystal that really has none."], "caution": "Some of these results are doubtful; see the notes after them.", "structure": {"cell": {"a": 6.742, "b": 8.089, "c": 7.028, "beta": 115.42}, "sites": [["Ag", "2i", 0, 0.254, 0], ["Sr", "1c", 0, 0, 0.5], ["Mn", "1f", 0, 0.5, 0.5], ["Br", "2m", 0.2551, 0, 0.2263], ["Br", "2n", 0.2343, 0.5, 0.2563], ["Br", "4o", 0.2666, 0.2838, 0.7473]], "relaxed_in": "r²SCAN+U+rVV10 (U = 1.7 eV on Mn)", "starting_structure": "a calculated one from the Alexandria database"}, "values": {"sites": {"Ag": {"Vzz_1e21_V_per_m2": -4.25, "asymmetry": 0.66}, "Sr": {"Vzz_1e21_V_per_m2": -4.32, "asymmetry": 0.47, "isotope": "87Sr", "quadrupole_coupling_size_MHz": 31.9, "highest_NQR_line_MHz": 5.21}, "Mn": {"Vzz_1e21_V_per_m2": 1.0, "asymmetry": 1.0, "isotope": "55Mn", "quadrupole_coupling_size_MHz": 7.98, "highest_NQR_line_MHz": 2.11}, "Br1": {"Vzz_1e21_V_per_m2": -18.1, "asymmetry": 0.82, "Vzz_axis": "at 88° to its shortest bond (to Ag)", "isotope": "79Br", "quadrupole_coupling_size_MHz": 135, "highest_NQR_line_MHz": 74.6}, "Br2": {"Vzz_1e21_V_per_m2": -16.2, "asymmetry": 0.21, "Vzz_axis": "at 82° to its shortest bond (to Ag)", "isotope": "79Br", "quadrupole_coupling_size_MHz": 121, "highest_NQR_line_MHz": 61.0}, "Br3": {"Vzz_1e21_V_per_m2": 20.8, "asymmetry": 0.3, "Vzz_axis": "towards a neighbouring Mn", "isotope": "79Br", "quadrupole_coupling_size_MHz": 155, "highest_NQR_line_MHz": 78.6}}}, "ground_state": {"method": "r²SCAN+U+rVV10", "program": "dft", "energy_above_hull_meV_per_atom": 62, "magnetic_order": "ferromagnetic"}, "notes_on_the_results": {"notes": ["By Löwdin's projections, Br1's p orbital along the axis of Vzz holds 1.88 electrons, and the two across it 1.75 each on average; Br2's p orbital along the axis of Vzz holds 1.89 electrons, and the two across it 1.76 each on average; Br3's p orbital along the axis of Vzz holds 1.71 electrons, and the two across it 1.87 each on average. These counts move charge from anions to cations, so they compare only between sites with like neighbours, and to about 0.03 electron. In our tests an imbalance of under 0.2 electron followed the gradient poorly.", "At Ag, Sr and Mn, a coarser mesh of k-points may change the gradient by up to a quarter, or by 0.04 × 10²¹ V/m² where it is small.", "Where the asymmetry is near 1, Vzz's sign and axis say little.", "The remaining notes are on the crystal's structure and ground state.", "The electrons with a U may settle in several states, and this is the lowest that a search found in this cell.", "The crystal comes out as a metal with its U, which suits insulators: a U favours moments, and an order of charges or orbitals that would open a gap can be missed."]}, "run_times": {"this_property": ["r²SCAN+U+rVV10 single point with electric field gradients, 2 runs (12 atoms, spin-polarised): 70 s (280 k-points) and 4.0 min (560 k-points) on 16 vCPUs (Intel Xeon).", "r²SCAN+U+rVV10 single point (12 atoms, 288 k-points, spin-polarised): 2.2 min on 16 vCPUs (Intel Xeon).", "Together these used 2.0 vCPU-hours."]}}